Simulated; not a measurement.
{"formula": "PtCuIn4", "space_group": "P4/mmm", "property": "surface energy and work function", "of": {"face": "(1 0 0)", "termination": "half a plane of CuIn2, with PtIn2 at 2.25 Å beneath it as cut"}, "method": {"name": "r²SCAN on a slab", "program": "dft", "known_error": "In our r²SCAN tests, work functions were 0.2 eV too low on average and up to 0.7 (37 faces of 16 crystals), and five elements' mean surface energies within 21% of measurement; compounds' are untested."}, "notes": ["The surface stress is rough: in our test on one face of a metal, it went from 0.8 to 1.9 N/m with the mesh and the thickness.", "The cut leaves half of one plane on each side, and a face that ends in a whole plane can have very different values.", "The cut breaks 17.5 In–In (3.18 to 3.23 Å), 7.0 Cu–In (2.74 Å) and 7.0 Pt–In (2.77 Å) bonds per nm², for the two new faces together.", "The slab is bare and stoichiometric. A learned potential (PET-OMat) chose its cut and starting positions, from which r²SCAN relaxed it. A reconstruction may have been missed, and no other thickness was tried.", "The values leave out spin–orbit coupling."], "structure": {"cell": {"a": 4.495, "c": 6.35}, "sites": [["Pt", "1a", 0, 0, 0], ["Cu", "1d", 0.5, 0.5, 0.5], ["In", "4i", 0, 0.5, 0.2545]], "relaxed_in": "r²SCAN", "starting_structure": "a calculated one from the Alexandria database", "slab": {"atoms": 36, "thickness_A": 13.5, "surface_cell": {"a": 4.49, "b": 12.7, "gamma": 90.0}}}, "values": {"surface_energy_J_per_m2": 0.95, "work_function_eV": 4.18, "tensile_surface_stress_averaged_over_directions_N_per_m": 0.9, "outer_atoms_move_out_from_slab_middle_A": {"Cu": -0.17, "In": -0.09}}, "ground_state": {"method": "r²SCAN", "program": "dft", "energy_above_hull_meV_per_atom": 0, "magnetic_order": "none"}, "notes_on_the_results": {"notes": ["Another cut of this face gives 0.92 J/m², as the mean of its two sides."]}, "run_times": {"this_property": ["The learned potential PET-OMat, first guess at the structure, which DFT may not use (6 atoms): 7 s on 4 vCPUs (Intel Xeon).", "The learned potential PET-OMat, screening and relaxations of candidate slabs, 3 runs (at most 112 atoms): from 38 s (1 face) to 4.2 min (13 faces) on 16 vCPUs, summing to 5.4 min.", "r²SCAN relaxation in a fixed cell, 5 runs (cell with vacuum): from 21 s (24 atoms, 36 k-points, 3 steps) to 53 s (36 atoms, 27 k-points, 4 steps) on 16 vCPUs, summing to 2.7 min.", "r²SCAN single point, 7 runs: from 12 s (12 atoms, 891 k-points) to 43 s (36 atoms, 65 k-points, cell with vacuum) on 16 vCPUs (AMD EPYC), summing to 3.4 min.", "r²SCAN single point, 2 runs (6 atoms): 19 s (1,755 k-points) and 40 s (1,638 k-points) on 4 vCPUs (AMD EPYC).", "Together these used 3.1 vCPU-hours.", "These runs were for 5 cuts of its faces together."]}}